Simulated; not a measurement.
{"formula": "PrCuSe2", "space_group": "P2_1/c", "property": "large polarons", "method": {"name": "r²SCAN, by Fröhlich's model and Feynman's solution of it, from the band masses, the Born charges and the vibrations at Γ", "program": "our DFT code", "known_error": "In our tests on six simple semiconductors and halides, the electrons' coupling lay within 20% of the value that follows from measurements in five (listed by Devreese, arXiv:cond-mat/0004497) and was half of it in CuCl (whose measured phonon we took from memory), and holes, edges of d or f bands and compounds of Pb, Bi or Po weren't tested; none of those tests used our PAW files with 4f in the core."}, "notes": ["Spin–orbit coupling is left out. Where an edge is made of the levels of Se, other than s levels, it can change that carrier's mass severalfold, and the other values change with the mass.", "With 4f held in the core, the band edges are those of the other electrons, and the real crystal may have a 4f level between them.", "Masses are in electron masses, at the polar phonons' energy from each band edge, and α is the Fröhlich coupling. The model leaves out short-range forces, which can trap a carrier whatever its α.", "The remaining notes are on the crystal's structure and ground state.", "Pr is calculated as trivalent, with its 4f electrons held in the core, so their moment and levels are left out. Its PAW file is pslibrary's, regenerated with an added f projector that was set by agreement with VASP.", "r²SCAN puts Cu's and Ag's filled d levels too high, so such a compound's gap is typically 0.6 to 1.1 eV too narrow, and can close."], "caution": "Some of these results are doubtful; see the notes after them.", "structure": {"cell": {"a": 6.788, "b": 7.527, "c": 7.216, "beta": 96.86}, "sites": [["Pr", "4e", 0.1921, 0.048, 0.3], ["Cu", "4e", 0.4309, 0.6572, 0.4513], ["Se", "4e", 0.086, 0.7237, 0.4979], ["Se", "4e", 0.4065, 0.1135, 0.7229]], "relaxed_in": "r²SCAN", "starting_structure": "a measured one from the Crystallography Open Database"}, "values": {"electron_frohlich_coupling": 0.737, "electron_polaron_binding_meV": 16, "electron_polaron_mass_m_e": 0.35, "hole_frohlich_coupling": 0.889, "hole_polaron_binding_meV": 20, "hole_polaron_mass_m_e": 0.49, "mean_longitudinal_polar_phonon_meV": 22}, "ground_state": {"method": "r²SCAN", "program": "our DFT code", "energy_above_hull_meV_per_atom": 0, "magnetic_order_without_4f_moments": "none"}, "notes_on_the_results": {"notes": ["ε∞ is 9.83 and ε₀ is 19.5, and 1/ε∞ − 1/ε₀, as a mean over directions, is 0.0505. The longitudinal polar modes that screen most lie between 13 and 26 meV.", "Electrons, at Γ: the conductivity mass is 0.31, and α uses ⟨√m⟩² = 0.34. Summed over the polar modes, α is 0.74, and with a mean phonon of 22 meV the length √(ħ/2mω) is 22.4 Å. The polaron is bound by 16.5 meV, and its mass is 0.35. With the band's anisotropy, the coupling is taken to add to the polaron's mass as α = 0.85 would in a round band. By direction and band, the masses run from about 0.21 to 1.0 or more, so one mass stands for them only roughly.", "Holes, at Γ: the conductivity mass is 0.39, and α uses ⟨√m⟩² = 0.51. Summed over the polar modes, α is 0.89, and with a mean phonon of 22 meV the length √(ħ/2mω) is 18.3 Å. The polaron is bound by 20.1 meV, and its mass is 0.49. With the band's anisotropy, the coupling is taken to add to the polaron's mass as α = 1.26 would in a round band. By direction and band, the masses run from about 0.15 to 1.4 or more, so one mass stands for them only roughly.", "With so narrow a calculated gap, ε∞ and a light band's mass can be far off, and the polarons' values with them."]}, "run_times": {"this_property": ["Our DFT code, r²SCAN DFPT Γ-point phonons, permittivity and Born charges with their ground state (16 atoms, 60 k-points, 576-point k-mesh for the field's response in a reduced basis): 5.7 min on one H100 GPU.", "Our DFT code, r²SCAN single point with band energies (16 atoms, 36 k-points, bands at 105 k-points): 44 s on 16 vCPUs (Intel Xeon).", "Together these used 12 vCPU-minutes and 5.7 min of an H100."]}}